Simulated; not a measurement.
{"material": "AuGa on CdSe(0001)", "family": "metallic compounds on III–V and II–VI semiconductors", "design": {"semiconductor": "CdSe", "face": "(0001)", "contact": "AuGa"}, "name": "AuGa on CdSe(0001)", "semiconductor": "CdSe", "semiconductor_face": "(0001)", "contact": "AuGa", "contact_structure": "relaxed from COD 9008926", "contact_space_group": "Pnma", "spin": "none, so any magnetic order is left out", "terminating_element": null, "segregated_element": null, "method": "Periodic cells of alternating semiconductor and contact, each with two interfaces and its own orientation of the contact, which takes the strain. The learned potential PET-MAD chose each cell's endings and arrangement. Our DFT code then relaxed all but the semiconductor's middle in r²SCAN (PAW, 480 eV). A barrier joins r²SCAN's Fermi level to the bulk's HSE06 band edges through the electrostatic potential in that middle, with spin–orbit coupling in the valence edge. It is the named face's, and the interface energy is the mean of that face's and the opposite one's. The interface energy is against the bulk semiconductor and the strained contact, whose strain energy is the learned potential's, at the chemical potentials given, which are in the middle of any range that is left free, and against the pure element for any added atoms. That with no reservoir has each cell at the potentials that favour it least, of those that the two crystals allow. A relaxation has settled once its forces are under 0.12 eV/Å and the next step promises under 0.03 eV, or once they are under 0.35 eV/Å and two steps have gained under 0.03 eV.", "check_against_measurements": {"summary": "This method failed its comparison with measurements on such contacts. Against 47 published barriers of cleanly laid contacts on III–V crystals, nearly all pure metals and two on an antimony-covered face, it was 0.30 eV off (root mean square), and 0.19 eV too low on average. The difference between two contacts on one crystal was 0.22 eV off, which is worse than the 0.17 eV of predicting none, though the difference between two semiconductors under one metal did beat that. These compounds, the ordered alloys and interface energies are unchecked. So these values are this method's, and aren't known to be a real contact's.", "properties": {}}, "notes": ["on this polar face the barrier is rough, as the potential's slope in the semiconductor's middle is followed in a straight line to the face", "every interface is clean and at 0 K; the search lets the outer 3 to 4 Å of each crystal mix, which for a reactive metal can take up most or all of the contact, as that may be only 11 Å thick", "the search is short and can miss the lowest arrangement, and the barriers have no image lowering or band bending", "the k-mesh is shifted to leave out the zone's centre, so states at a band's very edge aren't sampled; a negative barrier means that the Fermi level lies in the band, and its size is rough", "VASP supplied the band edges' small steps from the k-mesh to the true extrema, and the spin–orbit shift", "the search could add or remove outer atoms, so the element that meets the contact needn't be the one that usually ends this face", "the comparison with measurements above has no II–VI crystal; in a separate one, electron barriers on ZnS, ZnTe and CdTe were nearly 0.4 eV too low"], "caution": "Some of these results are doubtful; see the notes after them.", "electron_barrier_eV": -0.04, "hole_barrier_eV": 1.46, "hse06_band_gap_eV": 1.41, "interface_energy_J_per_m2": 0.38, "interface_energy_with_no_reservoir_J_per_m2": 0.9, "values_are": "means over the cells", "cells_without_a_result": 0, "barrier_standard_error_eV": 0.08, "barrier_standard_error_is": "from the 0.14 eV by which such a contact's cells usually scatter", "chemical_potentials_against_the_elements_eV": {"Cd": -0.76, "Se": -0.76, "Au": -0.22, "Ga": -0.22}, "cells": [{"contact_face": "(100)", "contact_strains_percent": [4.4, 2.7], "area_angstrom2": 49.1, "formula": "Au20Cd21Ga23Se25", "electron_barrier_eV": -0.2, "hole_barrier_eV": 1.62, "interface_energy_J_per_m2": 0.3, "rough_electron_barrier_at_the_opposite_face_eV": -0.26, "k_mesh": [4, 4, 1], "largest_force_eV_per_angstrom": 0.083, "relaxation_settled": true, "thickest_mixed_layer_angstrom": 0.0, "contact_atoms": 43, "contact_atoms_over_3.6_angstrom_from_the_semiconductors": 36, "structure_from_the_learned_potential": {"lattice_angstrom": [[0.0, 7.528, 0.0], [-6.519, -3.764, 0.0], [0.427, -0.395, 43.719]], "species": ["Ga", "Ga", "Au", "Au", "Au", "Au", "Ga", "Ga", "Ga", "Se", "Se", "Se", "Cd", "Cd", "Cd", "Se", "Se", "Se", "Cd", "Cd", "Cd", "Se", "Se", "Se", "Cd", "Cd", "Cd", "Se", "Se", "Se", "Cd", "Cd", "Cd", "Se", "Se", "Se", "Cd", "Cd", "Cd", "Se", "Se", "Se", "Cd", "Cd", "Cd", "Se", "Se", "Se", "Cd", "Cd", "Cd", "Se", "Se", "Se", "Se", "Ga", "Ga", "Ga", "Ga", "Au", "Au", "Au", "Au", "Ga", "Ga", "Ga", "Ga", "Au", "Au", "Au", "Au", "Ga", "Ga", "Ga", "Ga", "Au", "Au", "Au", "Au", "Ga", "Ga", "Ga", "Ga", "Au", "Au", "Au", "Au", "Ga", "Ga"], "cartesian_positions_angstrom": [[-1.204, -0.152, -17.787], [-2.144, 3.793, -17.116], [-0.173, 5.382, -16.458], [-4.308, 0.031, -16.428], [-4.308, 4.799, -15.983], [-2.003, 1.49, -15.972], [-6.404, -1.074, -15.471], [-2.246, -1.172, -15.301], [-4.475, 2.421, -15.312], [0.018, 2.56, -12.915], [-2.181, -1.236, -12.82], [-4.364, 2.471, -12.811], [-2.169, 3.749, -11.969], [0.01, 0.056, -11.97], [-4.366, -0.018, -11.866], [-2.174, 3.768, -9.326], [-0.002, 0.013, -9.327], [-4.347, 0.002, -9.251], [-6.535, -1.255, -8.392], [-2.155, 6.27, -8.395], [-4.349, 2.532, -8.399], [-6.519, -1.255, -5.757], [-2.173, 6.273, -5.757], [-4.346, 2.509, -5.757], [-4.346, 0.0, -4.877], [0.0, 0.0, -4.877], [-2.173, 3.764, -4.877], [-4.346, 0.0, -2.212], [0.0, 0.0, -2.212], [-2.173, 3.764, -2.212], [-6.519, -1.255, -1.332], [-2.173, 6.273, -1.332], [-4.346, 2.509, -1.332], [-6.519, -1.255, 1.332], [-2.173, 6.273, 1.332], [-4.346, 2.509, 1.332], [-4.346, 0.0, 2.212], [0.0, 0.0, 2.212], [-2.173, 3.764, 2.212], [-4.346, 0.0, 4.877], [0.0, 0.0, 4.877], [-2.173, 3.764, 4.877], [-6.519, -1.255, 5.757], [-2.173, 6.273, 5.757], [-4.346, 2.509, 5.757], [-6.578, -1.288, 8.438], [-2.171, 6.324, 8.45], [-4.285, 2.485, 8.441], [-2.166, 3.824, 9.337], [0.052, -0.033, 9.309], [-4.402, -0.028, 9.282], [-5.342, -0.556, 11.872], [-5.5, 3.214, 11.883], [-2.14, 1.284, 11.902], [-2.142, 4.962, 11.962], [-6.46, 1.282, 13.16], [-6.506, -2.447, 13.175], [-3.266, 3.114, 13.167], [-3.224, -0.579, 13.168], [-3.716, 3.145, 15.564], [-6.1, 1.267, 15.578], [-6.1, -2.42, 15.584], [-3.659, -0.621, 15.577], [-2.064, 1.283, 16.229], [-2.064, 5.004, 16.223], [-5.447, -0.576, 17.406], [-5.495, 3.186, 17.375], [-2.89, -0.595, 18.355], [-2.895, 3.165, 18.338], [-0.481, 5.066, 18.414], [-0.479, 1.306, 18.419], [-4.404, 1.298, 19.448], [-4.392, -2.488, 19.438], [-1.164, 3.175, 20.267], [-1.164, -0.59, 20.272], [-3.682, -0.587, 21.287], [-3.689, 3.168, 21.312], [-6.196, 1.303, 21.372], [-6.174, -2.491, 21.347], [-2.204, 1.305, 22.396], [-2.225, 5.042, 22.403], [-5.45, -0.594, 23.166], [-5.468, 3.114, 23.23], [-2.89, -0.592, 24.286], [-2.99, 3.156, 24.369], [-0.534, 4.85, 24.351], [-0.407, 1.333, 24.268], [-4.497, 1.249, 25.25], [-4.507, -2.362, 25.326]]}, "structure_relaxed_in_r2scan": {"lattice_angstrom": [[0.0, 7.528, 0.0], [-6.519, -3.764, 0.0], [0.356, -0.414, 43.797]], "species": ["Ga", "Ga", "Au", "Au", "Au", "Au", "Ga", "Ga", "Ga", "Se", "Se", "Se", "Cd", "Cd", "Cd", "Se", "Se", "Se", "Cd", "Cd", "Cd", "Se", "Se", "Se", "Cd", "Cd", "Cd", "Se", "Se", "Se", "Cd", "Cd", "Cd", "Se", "Se", "Se", "Cd", "Cd", "Cd", "Se", "Se", "Se", "Cd", "Cd", "Cd", "Se", "Se", "Se", "Cd", "Cd", "Cd", "Se", "Se", "Se", "Se", "Ga", "Ga", "Ga", "Ga", "Au", "Au", "Au", "Au", "Ga", "Ga", "Ga", "Ga", "Au", "Au", "Au", "Au", "Ga", "Ga", "Ga", "Ga", "Au", "Au", "Au", "Au", "Ga", "Ga", "Ga", "Ga", "Au", "Au", "Au", "Au", "Ga", "Ga"], "cartesian_positions_angstrom": [[-1.162, -0.106, -17.815], [-2.206, 3.762, -17.024], [-0.211, 5.372, -16.494], [-4.311, 0.011, -16.453], [-4.381, 4.801, -15.911], [-1.985, 1.42, -15.925], [-6.419, -1.053, -15.467], [-2.253, -1.194, -15.309], [-4.425, 2.387, -15.327], [0.026, 2.582, -12.881], [-2.178, -1.245, -12.802], [-4.363, 2.459, -12.796], [-2.175, 3.744, -11.986], [0.013, 0.062, -12.02], [-4.351, -0.019, -11.866], [-2.176, 3.766, -9.311], [-0.0, 0.012, -9.333], [-4.344, -0.001, -9.223], [-6.538, -1.261, -8.416], [-2.15, 6.269, -8.421], [-4.355, 2.534, -8.422], [-6.519, -1.255, -5.757], [-2.173, 6.273, -5.757], [-4.346, 2.509, -5.757], [-4.346, 0.0, -4.877], [0.0, 0.0, -4.877], [-2.173, 3.764, -4.877], [-4.346, 0.0, -2.212], [0.0, 0.0, -2.212], [-2.173, 3.764, -2.212], [-6.519, -1.255, -1.332], [-2.173, 6.273, -1.332], [-4.346, 2.509, -1.332], [-6.519, -1.255, 1.332], [-2.173, 6.273, 1.332], [-4.346, 2.509, 1.332], [-4.346, 0.0, 2.212], [0.0, 0.0, 2.212], [-2.173, 3.764, 2.212], [-4.346, 0.0, 4.877], [0.0, 0.0, 4.877], [-2.173, 3.764, 4.877], [-6.519, -1.255, 5.757], [-2.173, 6.273, 5.757], [-4.346, 2.509, 5.757], [-6.57, -1.279, 8.414], [-2.177, 6.318, 8.422], [-4.29, 2.497, 8.415], [-2.16, 3.807, 9.371], [0.031, -0.024, 9.329], [-4.383, -0.006, 9.315], [-5.345, -0.547, 11.846], [-5.507, 3.22, 11.854], [-2.146, 1.266, 11.858], [-2.153, 4.946, 11.934], [-6.467, 1.292, 13.143], [-6.516, -2.435, 13.158], [-3.275, 3.087, 13.143], [-3.23, -0.589, 13.157], [-3.708, 3.081, 15.542], [-6.102, 1.26, 15.555], [-6.068, -2.421, 15.557], [-3.613, -0.671, 15.573], [-2.038, 1.236, 16.161], [-2.067, 4.905, 16.18], [-5.446, -0.576, 17.348], [-5.51, 3.192, 17.305], [-2.91, -0.529, 18.369], [-2.927, 3.251, 18.344], [-0.484, 5.082, 18.383], [-0.482, 1.325, 18.394], [-4.406, 1.35, 19.402], [-4.409, -2.43, 19.416], [-1.192, 3.197, 20.248], [-1.154, -0.58, 20.259], [-3.669, -0.596, 21.306], [-3.682, 3.121, 21.341], [-6.18, 1.28, 21.335], [-6.18, -2.468, 21.324], [-2.188, 1.286, 22.442], [-2.227, 5.009, 22.421], [-5.489, -0.598, 23.147], [-5.479, 3.11, 23.19], [-2.921, -0.608, 24.331], [-2.949, 3.166, 24.463], [-0.493, 4.952, 24.339], [-0.368, 1.301, 24.283], [-4.492, 1.249, 25.303], [-4.514, -2.381, 25.37]]}}, {"contact_face": "(101)", "contact_strains_percent": [4.4, -2.0], "area_angstrom2": 65.4, "formula": "Au29Cd28Ga29Se32", "electron_barrier_eV": 0.04, "hole_barrier_eV": 1.38, "interface_energy_J_per_m2": 0.49, "rough_electron_barrier_at_the_opposite_face_eV": -0.25, "k_mesh": [4, 4, 1], "largest_force_eV_per_angstrom": 0.068, "relaxation_settled": true, "thickest_mixed_layer_angstrom": 0.0, "contact_atoms": 58, "contact_atoms_over_3.6_angstrom_from_the_semiconductors": 49, "structure_from_the_learned_potential": {"lattice_angstrom": [[0.0, 7.528, 0.0], [-8.692, 0.0, 0.0], [3.45, -0.103, 43.391]], "species": ["Au", "Au", "Au", "Ga", "Ga", "Ga", "Ga", "Au", "Au", "Au", "Au", "Au", "Au", "Ga", "Ga", "Ga", "Ga", "Se", "Se", "Se", "Se", "Cd", "Cd", "Cd", "Cd", "Se", "Se", "Se", "Se", "Cd", "Cd", "Cd", "Cd", "Se", "Se", "Se", "Se", "Cd", "Cd", "Cd", "Cd", "Se", "Se", "Se", "Se", "Cd", "Cd", "Cd", "Cd", "Se", "Se", "Se", "Se", "Cd", "Cd", "Cd", "Cd", "Se", "Se", "Se", "Se", "Cd", "Cd", "Cd", "Cd", "Se", "Se", "Se", "Se", "Cd", "Cd", "Cd", "Cd", "Se", "Se", "Se", "Se", "Ga", "Ga", "Ga", "Ga", "Ga", "Au", "Au", "Au", "Au", "Au", "Au", "Au", "Au", "Ga", "Ga", "Ga", "Ga", "Ga", "Ga", "Ga", "Ga", "Au", "Au", "Au", "Au", "Au", "Au", "Au", "Au", "Ga", "Ga", "Ga", "Ga", "Ga", "Ga", "Ga", "Ga", "Au", "Au", "Au", "Au"], "cartesian_positions_angstrom": [[-8.006, 4.259, -18.738], [-3.701, 2.138, -18.759], [-3.561, 6.111, -18.74], [-5.72, 0.382, -18.546], [-5.389, 4.206, -18.442], [-0.639, 0.597, -17.411], [-1.652, 4.43, -17.521], [-8.581, 5.929, -16.341], [-6.973, 0.963, -16.315], [-2.29, 2.239, -16.331], [-6.72, 3.795, -16.15], [-4.176, 0.14, -16.346], [-3.96, 4.711, -16.212], [-2.182, 6.47, -15.377], [-6.097, 6.172, -15.42], [-0.058, 2.633, -15.31], [-4.76, 2.392, -15.282], [-2.122, 6.298, -12.865], [-6.432, 6.271, -12.884], [-0.052, 2.524, -12.808], [-4.432, 2.468, -12.795], [-2.257, 3.774, -11.987], [-8.613, 7.51, -11.97], [-4.3, 7.5, -11.882], [-6.564, 3.793, -11.911], [-2.187, 3.774, -9.334], [-8.676, 7.533, -9.327], [-4.327, 7.532, -9.261], [-6.535, 3.775, -9.28], [-6.515, 6.285, -8.393], [-8.714, 2.512, -8.401], [-2.145, 6.269, -8.396], [-4.348, 2.529, -8.398], [-6.519, 6.273, -5.757], [-8.692, 2.509, -5.757], [-2.173, 6.273, -5.757], [-4.346, 2.509, -5.757], [-4.346, 0.0, -4.877], [-6.519, 3.764, -4.877], [0.0, 0.0, -4.877], [-2.173, 3.764, -4.877], [-4.346, 0.0, -2.212], [-6.519, 3.764, -2.212], [0.0, 0.0, -2.212], [-2.173, 3.764, -2.212], [-6.519, 6.273, -1.332], [-8.692, 2.509, -1.332], [-2.173, 6.273, -1.332], [-4.346, 2.509, -1.332], [-6.519, 6.273, 1.332], [-8.692, 2.509, 1.332], [-2.173, 6.273, 1.332], [-4.346, 2.509, 1.332], [-4.346, 0.0, 2.212], [-6.519, 3.764, 2.212], [0.0, 0.0, 2.212], [-2.173, 3.764, 2.212], [-4.346, 0.0, 4.877], [-6.519, 3.764, 4.877], [0.0, 0.0, 4.877], [-2.173, 3.764, 4.877], [-6.519, 6.273, 5.757], [-8.692, 2.509, 5.757], [-2.173, 6.273, 5.757], [-4.346, 2.509, 5.757], [-6.564, 6.254, 8.451], [-8.683, 2.644, 8.485], [-2.133, 6.304, 8.452], [-4.399, 2.612, 8.367], [-4.372, 0.074, 8.944], [-8.674, 0.128, 9.172], [-2.197, 3.816, 9.461], [-6.505, 3.844, 9.641], [-4.212, 4.175, 11.383], [-4.297, 0.377, 11.64], [-8.561, 4.12, 11.786], [-8.47, 0.334, 11.981], [-4.092, 2.438, 13.09], [-4.077, 5.891, 13.108], [-6.275, 0.366, 13.202], [-8.71, 2.363, 13.474], [0.018, 5.862, 13.496], [-6.192, 2.512, 14.488], [-6.175, 5.76, 14.513], [-2.257, 2.151, 14.665], [-2.233, 6.103, 14.677], [-4.218, 0.353, 16.032], [-4.232, 4.117, 15.98], [-8.474, 6.051, 16.157], [-8.476, 2.196, 16.136], [-1.617, 0.366, 16.476], [-1.608, 4.121, 16.31], [-6.696, 0.364, 16.888], [-6.756, 4.122, 16.729], [-4.475, 6.011, 17.797], [-4.472, 2.224, 17.798], [-0.876, 5.992, 18.601], [-0.87, 2.254, 18.593], [-2.658, 0.357, 18.864], [-2.723, 4.115, 18.714], [-6.938, 5.944, 18.766], [-6.938, 2.305, 18.761], [-8.672, 0.366, 20.402], [-8.683, 4.13, 20.374], [-4.33, 6.018, 20.43], [-4.329, 2.206, 20.441], [-6.148, 0.352, 20.735], [-6.09, 4.109, 20.664], [-2.508, 0.372, 21.442], [-2.504, 4.109, 21.298], [-0.188, 6.024, 22.144], [-0.181, 2.243, 22.136], [-5.306, 6.038, 22.968], [-5.321, 2.202, 22.993], [-6.902, 0.338, 23.6], [-7.127, 4.091, 23.157], [-2.74, 5.952, 23.116], [-2.774, 2.284, 23.171]]}, "structure_relaxed_in_r2scan": {"lattice_angstrom": [[0.0, 7.528, 0.0], [-8.692, 0.0, 0.0], [3.509, -0.109, 43.336]], "species": ["Au", "Au", "Au", "Ga", "Ga", "Ga", "Ga", "Au", "Au", "Au", "Au", "Au", "Au", "Ga", "Ga", "Ga", "Ga", "Se", "Se", "Se", "Se", "Cd", "Cd", "Cd", "Cd", "Se", "Se", "Se", "Se", "Cd", "Cd", "Cd", "Cd", "Se", "Se", "Se", "Se", "Cd", "Cd", "Cd", "Cd", "Se", "Se", "Se", "Se", "Cd", "Cd", "Cd", "Cd", "Se", "Se", "Se", "Se", "Cd", "Cd", "Cd", "Cd", "Se", "Se", "Se", "Se", "Cd", "Cd", "Cd", "Cd", "Se", "Se", "Se", "Se", "Cd", "Cd", "Cd", "Cd", "Se", "Se", "Se", "Se", "Ga", "Ga", "Ga", "Ga", "Ga", "Au", "Au", "Au", "Au", "Au", "Au", "Au", "Au", "Ga", "Ga", "Ga", "Ga", "Ga", "Ga", "Ga", "Ga", "Au", "Au", "Au", "Au", "Au", "Au", "Au", "Au", "Ga", "Ga", "Ga", "Ga", "Ga", "Ga", "Ga", "Ga", "Au", "Au", "Au", "Au"], "cartesian_positions_angstrom": [[-8.042, 4.234, -18.699], [-3.709, 2.163, -18.727], [-3.548, 6.109, -18.693], [-5.671, 0.358, -18.568], [-5.424, 4.225, -18.452], [-0.557, 0.626, -17.434], [-1.67, 4.424, -17.472], [-8.57, 5.924, -16.352], [-6.944, 0.994, -16.305], [-2.286, 2.19, -16.276], [-6.689, 3.819, -16.104], [-4.21, 0.114, -16.305], [-3.968, 4.707, -16.224], [-2.153, 6.513, -15.436], [-6.155, 6.198, -15.365], [-0.044, 2.68, -15.36], [-4.717, 2.393, -15.29], [-2.129, 6.279, -12.898], [-6.423, 6.267, -12.831], [-0.063, 2.499, -12.829], [-4.438, 2.462, -12.785], [-2.254, 3.764, -12.014], [-8.631, 7.495, -11.996], [-4.274, 7.493, -11.89], [-6.586, 3.769, -11.936], [-2.185, 3.774, -9.335], [-8.677, 7.533, -9.323], [-4.32, 7.533, -9.244], [-6.539, 3.773, -9.276], [-6.515, 6.286, -8.415], [-8.717, 2.512, -8.422], [-2.14, 6.268, -8.414], [-4.349, 2.534, -8.418], [-6.519, 6.273, -5.757], [-8.692, 2.509, -5.757], [-2.173, 6.273, -5.757], [-4.346, 2.509, -5.757], [-4.346, 0.0, -4.877], [-6.519, 3.764, -4.877], [0.0, 0.0, -4.877], [-2.173, 3.764, -4.877], [-4.346, 0.0, -2.212], [-6.519, 3.764, -2.212], [0.0, 0.0, -2.212], [-2.173, 3.764, -2.212], [-6.519, 6.273, -1.332], [-8.692, 2.509, -1.332], [-2.173, 6.273, -1.332], [-4.346, 2.509, -1.332], [-6.519, 6.273, 1.332], [-8.692, 2.509, 1.332], [-2.173, 6.273, 1.332], [-4.346, 2.509, 1.332], [-4.346, 0.0, 2.212], [-6.519, 3.764, 2.212], [0.0, 0.0, 2.212], [-2.173, 3.764, 2.212], [-4.346, 0.0, 4.877], [-6.519, 3.764, 4.877], [0.0, 0.0, 4.877], [-2.173, 3.764, 4.877], [-6.519, 6.273, 5.757], [-8.692, 2.509, 5.757], [-2.173, 6.273, 5.757], [-4.346, 2.509, 5.757], [-6.578, 6.231, 8.43], [-8.7, 2.64, 8.472], [-2.122, 6.298, 8.428], [-4.441, 2.587, 8.334], [-4.38, 0.043, 8.945], [-8.665, 0.123, 9.209], [-2.245, 3.793, 9.42], [-6.521, 3.838, 9.704], [-4.21, 4.188, 11.355], [-4.262, 0.404, 11.6], [-8.532, 4.126, 11.848], [-8.426, 0.349, 12.007], [-4.069, 2.467, 13.095], [-4.036, 5.902, 13.094], [-6.208, 0.38, 13.204], [-8.694, 2.362, 13.528], [0.04, 5.884, 13.54], [-6.184, 2.552, 14.48], [-6.148, 5.744, 14.503], [-2.262, 2.094, 14.687], [-2.227, 6.157, 14.694], [-4.197, 0.348, 16.064], [-4.228, 4.124, 15.979], [-8.467, 6.02, 16.21], [-8.483, 2.23, 16.204], [-1.587, 0.361, 16.517], [-1.623, 4.13, 16.283], [-6.686, 0.366, 16.831], [-6.751, 4.122, 16.744], [-4.486, 6.012, 17.782], [-4.503, 2.222, 17.766], [-0.899, 5.971, 18.62], [-0.874, 2.265, 18.63], [-2.672, 0.364, 18.898], [-2.759, 4.106, 18.718], [-6.95, 5.964, 18.763], [-6.95, 2.299, 18.752], [-8.667, 0.353, 20.417], [-8.651, 4.134, 20.402], [-4.331, 6.02, 20.421], [-4.332, 2.207, 20.412], [-6.141, 0.359, 20.683], [-6.07, 4.112, 20.649], [-2.506, 0.373, 21.454], [-2.496, 4.075, 21.282], [-0.19, 6.02, 22.133], [-0.157, 2.235, 22.11], [-5.316, 6.021, 22.947], [-5.321, 2.2, 22.949], [-6.882, 0.338, 23.588], [-7.097, 4.082, 23.167], [-2.749, 5.929, 23.099], [-2.784, 2.259, 23.204]]}}, {"contact_face": "(001)", "contact_strains_percent": [5.2, 4.4], "area_angstrom2": 49.1, "formula": "Au20Cd21Ga22Se25", "electron_barrier_eV": 0.04, "hole_barrier_eV": 1.37, "interface_energy_J_per_m2": 0.36, "rough_electron_barrier_at_the_opposite_face_eV": -0.32, "k_mesh": [4, 4, 1], "largest_force_eV_per_angstrom": 0.092, "relaxation_settled": true, "thickest_mixed_layer_angstrom": 0.0, "contact_atoms": 42, "contact_atoms_over_3.6_angstrom_from_the_semiconductors": 33, "structure_from_the_learned_potential": {"lattice_angstrom": [[0.0, 7.528, 0.0], [-6.519, -3.764, 0.0], [-1.559, 0.171, 43.278]], "species": ["Ga", "Ga", "Ga", "Au", "Au", "Au", "Au", "Ga", "Ga", "Ga", "Se", "Se", "Se", "Cd", "Cd", "Cd", "Se", "Se", "Se", "Cd", "Cd", "Cd", "Se", "Se", "Se", "Cd", "Cd", "Cd", "Se", "Se", "Se", "Cd", "Cd", "Cd", "Se", "Se", "Se", "Cd", "Cd", "Cd", "Se", "Se", "Se", "Cd", "Cd", "Cd", "Se", "Se", "Se", "Cd", "Cd", "Cd", "Se", "Se", "Se", "Se", "Ga", "Ga", "Ga", "Ga", "Au", "Au", "Au", "Au", "Ga", "Ga", "Ga", "Ga", "Au", "Au", "Au", "Au", "Ga", "Ga", "Ga", "Ga", "Au", "Au", "Au", "Au", "Ga", "Ga", "Ga", "Ga", "Au", "Au", "Au", "Au"], "cartesian_positions_angstrom": [[-2.309, 2.065, -18.356], [-5.302, -0.201, -18.146], [-6.357, -3.467, -17.095], [-4.54, -1.906, -16.236], [-6.384, 1.521, -16.459], [-2.464, 3.802, -16.224], [-2.025, 1.03, -15.963], [-0.152, 2.924, -15.386], [-2.136, 6.17, -15.351], [-4.258, 2.184, -15.323], [-0.002, 2.55, -12.894], [-2.178, 6.247, -12.83], [-4.364, 2.511, -12.821], [-0.023, 0.02, -11.975], [-4.347, 0.005, -11.924], [-2.18, 3.744, -11.912], [-0.001, 0.012, -9.328], [-4.346, -0.001, -9.292], [-2.174, 3.763, -9.282], [-6.517, -1.256, -8.392], [-2.163, 6.28, -8.398], [-4.357, 2.514, -8.398], [-6.519, -1.255, -5.757], [-2.173, 6.273, -5.757], [-4.346, 2.509, -5.757], [-4.346, 0.0, -4.877], [0.0, 0.0, -4.877], [-2.173, 3.764, -4.877], [-4.346, 0.0, -2.212], [0.0, 0.0, -2.212], [-2.173, 3.764, -2.212], [-6.519, -1.255, -1.332], [-2.173, 6.273, -1.332], [-4.346, 2.509, -1.332], [-6.519, -1.255, 1.332], [-2.173, 6.273, 1.332], [-4.346, 2.509, 1.332], [-4.346, 0.0, 2.212], [0.0, 0.0, 2.212], [-2.173, 3.764, 2.212], [-4.346, 0.0, 4.877], [0.0, 0.0, 4.877], [-2.173, 3.764, 4.877], [-6.519, -1.255, 5.757], [-2.173, 6.273, 5.757], [-4.346, 2.509, 5.757], [-6.512, -1.375, 8.41], [-2.196, 6.274, 8.382], [-4.345, 2.538, 8.527], [-4.388, -0.019, 9.154], [-0.071, -0.095, 9.476], [-2.099, 3.739, 9.31], [-0.899, 4.919, 11.413], [-4.262, -0.528, 11.874], [-1.069, 1.176, 11.929], [-4.395, 3.399, 12.306], [-2.835, 5.207, 12.926], [-0.001, 3.211, 12.945], [-3.297, 1.394, 13.067], [-0.822, 0.433, 14.349], [-4.866, 3.71, 14.895], [-1.412, 5.519, 14.956], [0.026, 2.769, 15.405], [-3.094, 1.009, 15.524], [-5.705, 1.606, 16.199], [-2.579, 3.601, 16.164], [-5.351, -2.72, 17.132], [-2.057, -0.821, 17.215], [-1.426, 1.832, 17.809], [-4.656, -0.173, 17.741], [-6.3, 2.799, 18.53], [-3.09, 4.663, 18.533], [-3.737, 1.988, 19.06], [-0.388, 3.836, 19.118], [-0.878, 0.792, 20.182], [-4.127, -1.058, 20.188], [-4.728, 3.81, 20.851], [-1.429, 5.61, 20.78], [-3.173, 1.034, 21.438], [-6.39, -0.973, 21.521], [-5.736, 1.76, 22.144], [-2.447, 3.619, 22.126], [-5.277, -2.693, 23.246], [-2.15, -0.81, 23.037], [-1.499, 1.758, 23.814], [-4.664, -0.047, 23.798], [-6.449, 2.83, 24.449], [-2.983, 4.758, 24.453]]}, "structure_relaxed_in_r2scan": {"lattice_angstrom": [[0.0, 7.528, 0.0], [-6.519, -3.764, 0.0], [-1.725, 0.235, 43.316]], "species": ["Ga", "Ga", "Ga", "Au", "Au", "Au", "Au", "Ga", "Ga", "Ga", "Se", "Se", "Se", "Cd", "Cd", "Cd", "Se", "Se", "Se", "Cd", "Cd", "Cd", "Se", "Se", "Se", "Cd", "Cd", "Cd", "Se", "Se", "Se", "Cd", "Cd", "Cd", "Se", "Se", "Se", "Cd", "Cd", "Cd", "Se", "Se", "Se", "Cd", "Cd", "Cd", "Se", "Se", "Se", "Cd", "Cd", "Cd", "Se", "Se", "Se", "Se", "Ga", "Ga", "Ga", "Ga", "Au", "Au", "Au", "Au", "Ga", "Ga", "Ga", "Ga", "Au", "Au", "Au", "Au", "Ga", "Ga", "Ga", "Ga", "Au", "Au", "Au", "Au", "Ga", "Ga", "Ga", "Ga", "Au", "Au", "Au", "Au"], "cartesian_positions_angstrom": [[-2.19, 1.96, -18.406], [-5.171, -0.051, -18.273], [-6.345, -3.434, -17.02], [-4.526, -1.742, -16.339], [-6.384, 1.521, -16.413], [-2.566, 3.806, -16.295], [-2.08, 1.03, -15.919], [-0.222, 2.875, -15.417], [-2.11, 6.151, -15.366], [-4.263, 2.148, -15.244], [-0.037, 2.55, -12.902], [-2.197, 6.211, -12.82], [-4.38, 2.52, -12.75], [-0.064, 0.026, -12.001], [-4.36, -0.015, -11.957], [-2.181, 3.738, -11.884], [-0.011, 0.011, -9.325], [-4.352, -0.008, -9.297], [-2.177, 3.759, -9.242], [-6.516, -1.264, -8.406], [-2.17, 6.286, -8.414], [-4.372, 2.506, -8.42], [-6.519, -1.255, -5.757], [-2.173, 6.273, -5.757], [-4.346, 2.509, -5.757], [-4.346, 0.0, -4.877], [0.0, 0.0, -4.877], [-2.173, 3.764, -4.877], [-4.346, 0.0, -2.212], [0.0, 0.0, -2.212], [-2.173, 3.764, -2.212], [-6.519, -1.255, -1.332], [-2.173, 6.273, -1.332], [-4.346, 2.509, -1.332], [-6.519, -1.255, 1.332], [-2.173, 6.273, 1.332], [-4.346, 2.509, 1.332], [-4.346, 0.0, 2.212], [0.0, 0.0, 2.212], [-2.173, 3.764, 2.212], [-4.346, 0.0, 4.877], [0.0, 0.0, 4.877], [-2.173, 3.764, 4.877], [-6.519, -1.255, 5.757], [-2.173, 6.273, 5.757], [-4.346, 2.509, 5.757], [-6.504, -1.374, 8.391], [-2.18, 6.253, 8.367], [-4.338, 2.539, 8.501], [-4.366, -0.024, 9.143], [-0.06, -0.103, 9.488], [-2.09, 3.724, 9.348], [-0.884, 4.899, 11.451], [-4.216, -0.583, 11.855], [-1.064, 1.127, 11.835], [-4.369, 3.359, 12.255], [-2.843, 5.138, 12.952], [0.039, 3.122, 12.855], [-3.285, 1.369, 13.043], [-0.862, 0.427, 14.316], [-4.918, 3.813, 14.909], [-1.386, 5.51, 14.948], [-0.111, 2.783, 15.308], [-3.098, 0.999, 15.508], [-5.601, 1.547, 16.022], [-2.641, 3.607, 16.153], [-5.376, -2.684, 17.171], [-2.025, -0.785, 17.224], [-1.392, 1.879, 17.761], [-4.637, -0.098, 17.776], [-6.278, 2.739, 18.537], [-3.079, 4.7, 18.55], [-3.718, 2.061, 19.093], [-0.4, 3.88, 19.096], [-0.89, 0.78, 20.164], [-4.148, -1.066, 20.196], [-4.728, 3.818, 20.908], [-1.452, 5.659, 20.8], [-3.178, 1.004, 21.454], [-6.407, -0.975, 21.507], [-5.761, 1.75, 22.216], [-2.417, 3.598, 22.095], [-5.289, -2.655, 23.302], [-2.13, -0.806, 23.127], [-1.492, 1.792, 23.858], [-4.657, -0.111, 23.802], [-6.455, 2.968, 24.604], [-2.954, 4.675, 24.467]]}}], "notes_on_the_results": {"notes": ["in cells 1, 2 and 3 the two interfaces together are rich in the semiconductor's anions, as the search could choose among a face's endings and add atoms; a real contact with fewer to draw on could have another barrier", "at electron barriers under 0.16 eV the Fermi level is inside r²SCAN's own conduction band, whose electrons may hold the barrier up", "the search could add or remove atoms at the chemical potentials given, as if from a reservoir, and the interface energy includes what that gained; had the two crystals been their only source, with pure elements left over, the same cells would give 0.90 J/m², or less if those elements reacted in turn", "the calculated gap is 0.2 to 0.4 eV narrower than the measured one"]}, "run_times": ["structure search with the learned potential PET-MAD, 3 runs (88 to 118 atoms): 599 to 679 s each on 16 vCPUs (AMD EPYC).", "r²SCAN relaxation in our DFT code, 3 runs (88 to 118 atoms): 117 to 232 s each on 16 vCPUs (AMD EPYC, Intel Xeon).", "r²SCAN single point in our DFT code (89 atoms): 1,187 s on 16 vCPUs (Intel Xeon).", "r²SCAN single point in our DFT code, 2 runs (88 to 118 atoms): 138 to 387 s each on 16 vCPUs (AMD EPYC)."]}